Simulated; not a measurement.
{"formula": "Mo3Te4", "space_group": "R-3", "property": "thermal expansion", "method": {"name": "the quasi-harmonic approximation to first order (Grüneisen's relation), by finite displacements in r²SCAN", "program": "The DFT code for the forces and stresses, with our own scripts for the phonons and their sums", "known_error": "In our test of r²SCAN on 24 metals, mostly elements, the mean coefficient near 300 K was typically 10% from the measured one, and nine in ten were within 27%, while along an axis r²SCAN and PBEsol differed by up to 7 × 10⁻⁶/K in seven metals, and by 17 in a layered one."}, "notes": ["The phonons are frozen waves at one special wavevector, in a supercell of 28 atoms, with the crystal pulled and pushed by up to 0.8%.", "The modes and the stiffness are kept as at 0 K, so above 300 K a real crystal's coefficient usually rises further than these do.", "The full quasi-harmonic approximation, which lets the crystal soften as it swells, is no surer than the first order. Here the full approximation takes each frequency as a straight line in the strain. In our test on seven cubic crystals, a fifth to a third of its rise over the first-order value came from that simplification.", "In our test, a finer set of wavevectors typically moved the Grüneisen parameter of a group of modes by under 0.1, but by up to 0.4, and its mean frequency by up to 6%.", "The listed modes are at the volume of 0 K, and their Grüneisen parameters are for pressure from all sides. A single mode's is less sure than a group's, above all at a low frequency.", "In a metal the axes are much less sure than their mean.", "Left out are defects, melting and other changes of phase, and any anharmonicity beyond the modes' shift with strain.", "A mean coefficient is over the directions, and at one temperature unless a range is named. The bulk moduli are Reuss's bound. Those at 0 and 300 K are the static lattice's at those temperatures' volumes, so they have only the softening that comes from swelling. The modes are grouped by frequency, and their Grüneisen parameters are weighted by heat capacity. Those, the thermal pressures and any compliances are at the volume of 0 K with zero-point motion, and the mean coefficient is the thermal pressure over three times the modulus there.", "Wavevectors q are in the reciprocal axes of the conventional cell.", "The values leave out spin–orbit coupling."], "caution": "Some of these results are doubtful; see the notes after them.", "structure": {"cell": {"a": 10.367, "c": 11.922}, "sites": [["Mo", "18f", 0.0132, 0.155, 0.4049], ["Te", "6c", 0, 0, 0.2149], ["Te", "18f", 0.0091, 0.371, 0.2536]], "relaxed_in": "r²SCAN", "starting_structure": "a measured one from the Crystallography Open Database"}, "values": {"mean_linear_expansion_at_300_K_1e-6_per_K": 8.9, "expansion_by_axis_at_300_K_1e-6_per_K": {"a": 15.8, "b": 15.8, "c": -5.0}, "thermal_pressure_by_axis_at_300_K_MPa_per_K": {"a": 1.1, "b": 1.1, "c": 0.66}, "compliances_at_0_K_per_TPa": {"S11 + S12": 21.0, "S13": -12.1, "S33": 33.9}, "mean_linear_expansion_by_temperature_1e-6_per_K": {"100 K": 7.2, "200 K": 8.6, "300 K": 8.9, "400 K": 8.9, "500 K": 8.9, "700 K": 8.7, "1000 K": 8.4, "1300 K": null}, "mean_linear_expansion_from_300_to_1000_K_1e-6_per_K": 8.7, "fully_quasi_harmonic_expansion_at_300_K_1e-6_per_K": 9.4, "electrons_part_of_expansion_1e-6_per_K": -0.3, "mean_gruneisen_parameter_at_300_K": 0.63, "mean_frequency_by_third_of_the_modes_cm-1": {"lowest": 75, "middle": 139, "highest": 221}, "gruneisen_parameter_by_third_of_the_modes": {"lowest": 0.9, "middle": 0.6, "highest": 0.5}, "part_of_mean_expansion_by_third_of_the_modes_1e-6_per_K": {"lowest": 4.5, "middle": 2.6, "highest": 2.1}, "thermal_pressure_at_300_K_MPa_per_K": 0.96, "zero_point_swelling_percent_of_volume": 0.25, "volume_at_300_K_Å3_per_atom": 26.65, "density_at_300_K_g_per_cm3": 7.11, "static_bulk_modulus_GPa": 37, "bulk_modulus_at_0_K_GPa": 36, "bulk_modulus_at_300_K_GPa": 35, "heat_capacity_at_constant_pressure_at_300_K_J_per_K_mol_atoms": 24.3, "specific_heat_at_300_K_J_per_g_K": 0.213, "electrons_part_of_heat_capacity_J_per_K_mol_atoms": 0.3, "calculated_wavevectors": [{"at": "q = (0, 1/2, 1)", "modes_as_cm-1_and_gruneisen_parameter": [[35, 1.0], [47, 1.9], [57, 0.9], [60, 1.5], [63, 1.4], [63, 1.8], [73, 0.8], [88, 0.9], [90, 0.2], [91, 0.8], [92, -0.6], [97, 0.6], [97, 0.7], [103, 1.1], [105, 0.8], [112, 0.7], [115, 1.1], [121, 0.8], [123, 0.2], [124, 1.0], [129, 0.5], [136, 0.6], [151, 0.2], [160, 0.1], [161, 0.2], [166, 0.7], [173, 0.66], [177, 0.31], [181, 0.66], [186, 0.26], [192, 0.57], [197, 0.72], [204, 0.5], [208, 0.57], [210, 0.65], [227, 0.45], [230, 0.59], [242, 0.21], [248, 0.56], [250, 0.39], [253, 0.28], [260, 0.38]]}]}, "measured": ["Measured: volume 24.94 Å³/atom (293 K, diffraction)."], "ground_state": {"method": "r²SCAN", "program": "dft", "energy_above_hull_meV_per_atom": 0, "magnetic_order": "none"}, "notes_on_the_results": {"notes": ["The wavevectors were chosen by the learned potentials PET-OMAD and PET-MAD, which give 8.9 and 10.1 × 10⁻⁶/K for the mean coefficient at 300 K, on structures that the potentials relaxed and DFT didn't. To judge by them, this set may miss the mean coefficient by 0.3 × 10⁻⁶/K, and an axis by 0.7.", "By 1300 K its length along an axis has changed by over 1.7%, beyond which this first-order theory isn't trusted. At face value, and if the crystal stays solid, its mean coefficient is 8.1 × 10⁻⁶/K at 1300 K, which isn't counted as a result.", "Modes with a negative Grüneisen parameter cancel 2% of what the rest adds to the mean coefficient.", "In DFT the crystal has no imaginary mode at the wavevectors that were calculated for these numbers, near the volume that zero-point motion gives it. The electrons are smeared by 0.25 eV, which can hide an instability that comes from states near the Fermi level. The crystal is stable throughout the zone in the learned potentials PET-OMAD, PET-MAD and PET-OMat, on structures that the potentials relaxed and DFT didn't.", "A separate calculation of its harmonic spectrum, by frozen waves, found no imaginary mode at its own wavevectors.", "The remaining notes are on the crystal's structure and ground state.", "Its volume ends 6% larger than in the measured structure from which it began, which is beyond the usual error."]}, "run_times": {"this_property": ["The learned potential PET-OMAD, relaxation, and quasi-harmonic phonons in supercells (14-atom unit cell): 95 s on 4 vCPUs (AMD EPYC).", "The learned potential PET-MAD, relaxation, and quasi-harmonic phonons in supercells (14-atom unit cell): 2.1 min on 4 vCPUs (AMD EPYC).", "The learned potential PET-OMat, relaxation, and quasi-harmonic phonons in supercells (14-atom unit cell): 1.7 min on 4 vCPUs (AMD EPYC).", "r²SCAN single point, 24 runs (14 atoms, 112 k-points): 21 to 36 s each on 4 vCPUs, summing to 11 min.", "r²SCAN single point, 84 runs (28 atoms, 40 k-points): 23 s to 1.9 min each on 16 vCPUs, summing to 66 min.", "Together these used 19 vCPU-hours."]}}